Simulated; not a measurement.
{"formula": "Sr2Pd3AgGe4", "space_group": "P-4m2", "property": "optical response and colour of a metal", "method": {"name": "r²SCAN", "program": "dft", "known_error": "In our tests on 21 metals, its reflectance near 633 nm missed the measured one by 4 percentage points in the median, but by 19 to 28 in copper, TiN and AuAl₂, and in an earlier test by 38 in VN."}, "notes": ["The spectrum is that of independent particles, without local fields or spin–orbit coupling. The free electrons' damping isn't calculated, but taken as 0.1 eV. The transitions between bands are smeared by 0.1 eV, and their lifetimes, which would smooth peaks and dips, are left out.", "A reflectance is a flat surface's at normal incidence, and the colour is that of its mirror reflection in daylight. They and ε are means over polarisations. The film is free-standing and has that mean ε, and the sunlight is AM1.5G. The sphere is far smaller than the wavelength, and a value for a range is a mean over photon energy.", "The lowest plasmon is taken as the first energy at which ε₁ rises through zero with an ε₂ under 2, or under 5 if that zero is sharp. The strongest peak of energy loss can lie far higher. Over 8 eV ε₁ often grazes zero, so the plasmon can be many eV wide, and another zero could have counted. Its energy hasn't been tested against measurement."], "structure": {"cell": {"a": 4.426, "c": 10.298}, "sites": [["Sr", "2g", 0, 0.5, 0.254], ["Pd", "1a", 0, 0, 0], ["Pd", "2g", 0, 0.5, 0.6223], ["Ag", "1b", 0.5, 0.5, 0], ["Ge", "1c", 0.5, 0.5, 0.5], ["Ge", "1d", 0, 0, 0.5], ["Ge", "2g", 0, 0.5, 0.8677]], "relaxed_in": "r²SCAN", "starting_structure": "a calculated one from the Alexandria database"}, "values": {"unscreened_plasma_energy_of_free_electrons_eV": 4.95, "least_unscreened_plasma_energy_over_polarisations_eV": 3.48, "polarisation_of_plasmon_and_onset": "across c", "lowest_plasmon_eV": 12.6, "interband_onset_eV": null, "reflectance_percent": {"450 nm": 49, "550 nm": 66, "633 nm": 70, "650 nm": 71}, "permittivity_at_633_nm": {"ε1": -11, "ε2": 10}, "interband_ε2": {"0.5 eV": 71, "0.75 eV": 45, "1 eV": 33, "1.25 eV": 23, "1.5 eV": 18, "2 eV": 9.3, "3 eV": 3.8, "5 eV": 6.8}, "plasmonic_quality_−ε1/ε2_at_633_nm": 1.1, "colour_CIELAB": {"L*": 85, "a*": -3, "b*": 15, "C*": 15}, "sunlight_absorbed_by_an_opaque_piece_percent": 31, "daylight_through_a_10_nm_film_percent": 44, "width_of_hyperbolic_range_eV": 0.0, "absorption_of_a_small_sphere_in_water_um2_per_um3": {"400 to 700 nm": 39, "700 to 1350 nm": 4.3}, "mean_interband_ε2_from_800_to_2500_nm": 36}, "ground_state": {"method": "r²SCAN", "program": "dft", "energy_above_hull_meV_per_atom": 43, "magnetic_order": "none"}, "notes_on_the_results": {"notes": ["The free electrons' plasma energy is 4.95 eV (5.5 across c and 3.5 along c). The plasmon is given for light polarised across c, where the crystal conducts best. That polarisation's ε₁ first rises through zero at 3.05 eV, but with an ε₂ of 4.5 that is too damped to count as a plasmon. With such a loss a zero counts only if its width is under a fifth of its energy, and this one's width is 1.09 eV. The lowest zero that is sharp, or has little loss, is the plasmon at 12.60 eV.", "Up to 8 eV, the mean ε₂ of the transitions between bands has a local peak of 7.2 at 4.6 eV. For light polarised across c, the ε₂ of the transitions between bands is already over 1 at 0.3 eV, the lowest energy that is looked at, so no onset is given. A clear window, in which it stays under 1 just above the plasmon, is looked for only where the plasmon lies under 5 eV.", "At 633 nm, depending on the polarisation, it reflects 69% across c and 72% along c, a contrast of 3 points.", "Between 0.5 and 5 eV, a small sphere of it in water absorbs with its most prominent peak at 2.84 eV, where its cross-section for each volume is 70 μm² per μm³ and ε is −3.3 + 3.2i for the polarisation that absorbs most. The sphere's plasmon needs ε₁ near −3.5 and a small ε₂.", "From 5.96 eV to 6.41 eV, ε₁ is negative for one polarisation and positive for another, and that is the widest of several such stretches. But to count as hyperbolic it has to be larger in size than ε₂ in both, and no such range is 0.05 eV wide. Within that stretch it comes nearest at 6.16 eV, where ε is 0.36 + 5.0i across c and −0.77 + 4.9i along c."]}, "run_times": {"this_property": ["r²SCAN single point with independent-particle optics (10 atoms, 294 k-points, 147-point k-mesh for the optics, 162 bands, k·p interpolation between the k-points): 1.9 min on 4 vCPUs (AMD EPYC)."]}}